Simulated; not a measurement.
{"formula": "Ba4PdGa4", "space_group": "P4_2/nmc", "property": "electric field gradients and quadrupole couplings", "method": {"name": "r²SCAN", "program": "dft", "known_error": "In our tests on 74 crystals, 83 quadrupole couplings of various elements lay typically 10% from the measured ones, and within 25% four times in five, though small ones can be far off."}, "notes": ["The gradients are for atoms at rest. Vzz is the tensor's principal value of largest size. A coupling is the size of eQVzz/h, for the isotope's tabulated quadrupole moment Q (Stone, IAEA, INDC(NDS)-0833, 2021).", "The remaining notes are on the crystal's structure and ground state.", "In an intermetallic compound, boride, carbide or silicide of a transition metal, the gap in r²SCAN can be too wide as well as too narrow."], "structure": {"origin_choice": 2, "cell": {"a": 9.425, "c": 6.553}, "sites": [["Ba", "8g", 0.25, 0.0432, 0.0829], ["Pd", "2a", 0.75, 0.25, 0.75], ["Ga", "8g", 0.25, 0.5985, 0.6115]], "relaxed_in": "r²SCAN", "starting_structure": "a calculated one from the Alexandria database"}, "values": {"sites": {"Ba": {"Vzz_1e21_V_per_m2": 5.07, "asymmetry": 0.73, "isotope": "137Ba", "quadrupole_coupling_size_MHz": 28.9, "highest_NQR_line_MHz": 15.7}, "Pd": {"Vzz_1e21_V_per_m2": null}, "Ga": {"Vzz_1e21_V_per_m2": -2.9, "asymmetry": 0.28, "Vzz_axis": "at 40° to its shortest bond (to Ga)", "isotope": "69Ga", "quadrupole_coupling_size_MHz": 12.0, "highest_NQR_line_MHz": 6.07}}}, "ground_state": {"method": "r²SCAN", "program": "dft", "energy_above_hull_meV_per_atom": 50, "magnetic_order": "none"}, "notes_on_the_results": {"notes": ["In 10²¹ V/m², Vzz comes out as −19.6 (asymmetry 0.00) at Pd. That isn't given as a value, since it's what is left of large parts that cancel, on which our codes have disagreed.", "By Löwdin's projections, Ga's p orbital along the axis of Vzz holds 0.76 electrons, and the two across it 0.72 each on average. These counts move charge from anions to cations, so they compare only between sites with like neighbours, and to about 0.03 electron. In our tests an imbalance of under 0.2 electron followed the gradient poorly."]}, "run_times": {"this_property": ["r²SCAN single point with electric field gradients (18 atoms, 72 k-points): 48 s on 4 vCPUs (Intel Xeon).", "r²SCAN single point (18 atoms, 72 k-points): 69 s on 4 vCPUs (Intel Xeon).", "Together these used 7.8 vCPU-minutes."]}}